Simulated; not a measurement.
{"material": "amorphous La₁O₀.₉₁N₀.₃₉ on monolayer MoTe₂", "family": "amorphous insulators on monolayer channels", "design": {"channel": "MoTe2", "host": "La", "guest": null, "share": 0.3, "nitrogen": 0.3}, "what": "one periodic stack of amorphous La₁O₀.₉₁N₀.₃₉ and monolayer MoTe₂, with two interfaces", "formula": "La54Mo12H8N22O52Te24", "method": "A stack is periodic, with one perfect trigonal prismatic sheet of 12 formula units between the two faces of a film of the insulator. The film was melted and quenched alone by the learned potential PET-MAD, with every mass set to 25 u, and four hydrogens on each face, which extra anions balance (two H₂O in an oxide). Restraints kept it within 21 Å, the anions apart, and each hydrogen on an anion near its face. That potential, with D3's dispersion, laid the sheet on the film and set the stack's height. Then r²SCAN+rVV10 relaxed its atoms for up to about eight steps at Γ, and r²SCAN at one other k-point lined up the sheet and the film's middle by the potentials at their atoms. The insulator's edges are medians over 6 cells of the glass alone, which PET-MAD quenched and r²SCAN relaxed. They are from PBE0 with 1/ε∞ of exact exchange, in one snapshot of PET-MAD's zero-point and 300 K vibrations. The sheet is cut from the 2H crystal, as r²SCAN+rVV10 relaxes that. Its edges are the free sheet's in HSE06, each moved as spin–orbit coupling moves r²SCAN's. The code is our DFT code, but for the crystal, the spin–orbit shifts and the glass's ε∞, which are VASP's.", "check_against_measurements": {"summary": "This method failed its check, against 20 barriers for holes by photoemission on MoS₂ and WS₂ of one or more layers. A change of insulator was 1.31 eV off (root mean square), where 0.5 was allowed and predicting no change gives 1.28. The values were 1.0 eV off, and the worst, one each of TiO₂ and ZnO, 2.5 eV. Three changes of channel on silica were 0.95 eV off, against 0.57. Six conduction edges by internal photoemission were from 0.4 eV too low to 1.4 eV too high. These figures are from before hydrogen was tethered to the anions in the melt. The channel's gap, which the barrier for electrons subtracts, is unchecked, as are the density, the permittivity and the bonds.", "properties": {}}, "caveats": ["The barriers rest on the dipoles of the film's faces, which the potential and the assumed amount of hydrogen set, and the standard errors leave that out. The potential feels no long-range field, and nothing keeps a film unpolarised. So a stack's barriers are for the film's middle, between faces whose own can differ by 2 eV. An insulator that is grown on a sheet may meet it quite differently, and its screening of the sheet's gap isn't included.", "A stack has a gap if r²SCAN gives it over 0.3 eV at its one k-point. The others are averaged in, and the mean is unsound if they are the majority.", "By our own rule, a cell is partly crystallised if its cations' strongest Bragg peak is over half a perfect crystal's. Glassy ones have 0.15 to 0.4 of it, and some lie between.", "The hybrid's gaps of these glasses can miss those of real films by about 2 eV either way. Silica's is 9.9 eV against a measured 8.9 (Afanas'ev and Stesmans, 2000).", "The quick quench leaves defects in some films, such as molecules of water, or silicon with under four anions."], "this_stack": {"electron_barrier_ev": null, "hole_barrier_ev": null, "r2scan_gap_at_one_k_point_ev": 0.053}, "mean_of_all_stacks": {"electron_barrier_ev": null, "hole_barrier_ev": null, "percent_with_a_gap": 0.0}, "partly_crystallised": false, "strongest_bragg_peak_of_the_cations": 0.404, "closest_pair_across_without_hydrogen": {"atoms": "Te–N", "angstrom": 2.57}, "hydrogens_on_no_anion": 0, "oxygens_with_two_or_more_hydrogens": 0, "quench_ps": 15.0, "structure_from_learned_potential": {"lattice_angstrom": [[12.271, 0.0, 0.0], [-6.135, 10.627, 0.0], [0.0, 0.0, 26.979]], "sites_fractional": [["Mo", 0.1884, 0.6909, 0.0554], ["Te", 0.8723, 0.3699, 0.9965], ["Te", 0.8715, 0.3708, 0.1154], ["Mo", 0.3734, 0.0595, 0.0563], ["Te", 0.0379, 0.7074, 0.9863], ["Te", 0.0403, 0.7059, 0.1263], ["Mo", 0.1869, 0.1874, 0.0589], ["Te", 0.8719, 0.8741, 0.9994], ["Te", 0.871, 0.8729, 0.118], ["Mo", 0.3773, 0.5592, 0.0564], ["Te", 0.039, 0.2044, 0.9876], ["Te", 0.0388, 0.2062, 0.1289], ["Mo", 0.5606, 0.8711, 0.056], ["Te", 0.2049, 0.5393, 0.9878], ["Te", 0.2099, 0.5401, 0.1233], ["Mo", 0.5526, 0.3676, 0.0568], ["Te", 0.2035, 0.037, 0.9886], ["Te", 0.2063, 0.0381, 0.1282], ["Mo", 0.6862, 0.6895, 0.0567], ["Te", 0.3698, 0.3726, 0.9998], ["Te", 0.373, 0.3734, 0.1185], ["Mo", 0.8722, 0.0585, 0.0582], ["Te", 0.5401, 0.7057, 0.9851], ["Te", 0.5392, 0.7051, 0.1279], ["Mo", 0.6867, 0.1853, 0.0572], ["Te", 0.3752, 0.8738, 0.995], ["Te", 0.3777, 0.8776, 0.1106], ["Mo", 0.875, 0.556, 0.056], ["Te", 0.5422, 0.205, 0.9867], ["Te", 0.5386, 0.2046, 0.1276], ["Mo", 0.0551, 0.8718, 0.0579], ["Te", 0.7042, 0.5367, 0.9879], ["Te", 0.7051, 0.5373, 0.1227], ["Mo", 0.0553, 0.3699, 0.0572], ["Te", 0.7081, 0.0396, 0.9868], ["Te", 0.704, 0.0369, 0.1279], ["O", 0.1138, 0.4396, 0.7786], ["La", 0.3476, 0.9109, 0.3972], ["La", 0.2804, 0.7009, 0.5036], ["O", 0.6894, 0.5379, 0.3199], ["O", 0.0036, 0.903, 0.8778], ["O", 0.7084, 0.5771, 0.7383], ["N", 0.3178, 0.2432, 0.695], ["La", 0.0462, 0.0941, 0.3767], ["La", 0.8008, 0.7644, 0.344], ["La", 0.4165, 0.4448, 0.6441], ["O", 0.8266, 0.6739, 0.4191], ["La", 0.7872, 0.8068, 0.8718], ["La", 0.8079, 0.5092, 0.8116], ["O", 0.1364, 0.4895, 0.5346], ["N", 0.4653, 0.8247, 0.2539], ["La", 0.7987, 0.0879, 0.6529], ["N", 0.4776, 0.9424, 0.468], ["O", 0.4489, 0.461, 0.7794], ["O", 0.4995, 0.9522, 0.8395], ["La", 0.5281, 0.9607, 0.7551], ["La", 0.1828, 0.9916, 0.2903], ["O", 0.5723, 0.6936, 0.8467], ["O", 0.8624, 0.6854, 0.6386], ["O", 0.3888, 0.0507, 0.3255], ["La", 0.2045, 0.3186, 0.2868], ["La", 0.1794, 0.4595, 0.4101], ["La", 0.8579, 0.0182, 0.258], ["La", 0.254, 0.0052, 0.7392], ["O", 0.7551, 0.2447, 0.6452], ["La", 0.7028, 0.7199, 0.6038], ["O", 0.0382, 0.9808, 0.7128], ["O", 0.7409, 0.6026, 0.8695], ["La", 0.5405, 0.3456, 0.7391], ["N", 0.541, 0.5324, 0.555], ["O", 0.7878, 0.9412, 0.595], ["O", 0.5786, 0.9761, 0.6453], ["O", 0.8354, 0.9925, 0.3478], ["La", 0.1111, 0.8032, 0.8536], ["N", 0.3186, 0.856, 0.7076], ["La", 0.4954, 0.2982, 0.3213], ["O", 0.6508, 0.1043, 0.3772], ["La", 0.4735, 0.1355, 0.8461], ["La", 0.921, 0.9783, 0.5259], ["N", 0.2319, 0.3328, 0.6006], ["O", 0.8027, 0.8321, 0.7811], ["La", 0.1756, 0.6504, 0.7465], ["La", 0.3091, 0.4137, 0.522], ["La", 0.7789, 0.4754, 0.3904], ["O", 0.1155, 0.199, 0.8038], ["La", 0.532, 0.1375, 0.6517], ["O", 0.017, 0.2265, 0.6841], ["O", 0.2017, 0.3005, 0.4478], ["O", 0.2544, 0.5597, 0.3312], ["O", 0.6056, 0.2533, 0.2661], ["O", 0.7906, 0.1622, 0.2727], ["La", 0.8108, 0.4628, 0.6558], ["La", 0.1113, 0.424, 0.6317], ["N", 0.8453, 0.041, 0.8571], ["O", 0.5699, 0.6943, 0.6688], ["La", 0.5903, 0.9588, 0.5459], ["N", 0.0836, 0.5219, 0.2343], ["O", 0.5888, 0.3539, 0.8232], ["O", 0.7627, 0.0739, 0.7386], ["La", 0.0771, 0.4423, 0.8614], ["N", 0.8941, 0.4386, 0.3258], ["O", 0.3534, 0.5796, 0.4611], ["La", 0.5127, 0.4677, 0.865], ["O", 0.2532, 0.0167, 0.4434], ["N", 0.8904, 0.3806, 0.8297], ["N", 0.2838, 0.5291, 0.6789], ["La", 0.8665, 0.2468, 0.3584], ["O", 0.7509, 0.1474, 0.5172], ["O", 0.15, 0.797, 0.5136], ["La", 0.9067, 0.7608, 0.7234], ["O", 0.4906, 0.1192, 0.569], ["O", 0.0391, 0.8865, 0.3528], ["La", 0.9669, 0.6955, 0.5646], ["N", 0.0629, 0.0949, 0.2717], ["La", 0.8943, 0.3152, 0.7493], ["O", 0.3833, 0.2506, 0.5125], ["La", 0.5896, 0.3668, 0.5529], ["O", 0.6825, 0.8593, 0.493], ["La", 0.5864, 0.6744, 0.7577], ["O", 0.1108, 0.0075, 0.57], ["La", 0.0935, 0.6183, 0.3209], ["O", 0.4011, 0.7697, 0.5709], ["La", 0.6492, 0.923, 0.414], ["N", 0.823, 0.4701, 0.5594], ["La", 0.6606, 0.6691, 0.4744], ["N", 0.027, 0.7162, 0.7764], ["La", 0.4096, 0.7546, 0.6562], ["N", 0.5619, 0.3177, 0.408], ["La", 0.2411, 0.3629, 0.7511], ["O", 0.4339, 0.4421, 0.2771], ["N", 0.2511, 0.0078, 0.8269], ["O", 0.7548, 0.3798, 0.7355], ["La", 0.2876, 0.7517, 0.216], ["O", 0.6277, 0.7324, 0.3894], ["N", 0.0772, 0.2933, 0.354], ["N", 0.8436, 0.3436, 0.4358], ["O", 0.0076, 0.4986, 0.6874], ["La", 0.2881, 0.0245, 0.5318], ["O", 0.1944, 0.6581, 0.8451], ["La", 0.5572, 0.0328, 0.2925], ["La", 0.9083, 0.3613, 0.5185], ["O", 0.1583, 0.7129, 0.4032], ["La", 0.4137, 0.7396, 0.8572], ["N", 0.6979, 0.7677, 0.2665], ["O", 0.8393, 0.5713, 0.2324], ["O", 0.1777, 0.7998, 0.2699], ["O", 0.4838, 0.8578, 0.3582], ["O", 0.5836, 0.3611, 0.6395], ["La", 0.0386, 0.8196, 0.4394], ["La", 0.6338, 0.5564, 0.2423], ["N", 0.3783, 0.244, 0.8898], ["La", 0.3431, 0.2307, 0.429], ["N", 0.8463, 0.7628, 0.5277], ["La", 0.4693, 0.6903, 0.3171], ["O", 0.9746, 0.9698, 0.4466], ["N", 0.478, 0.1248, 0.7519], ["La", 0.1621, 0.1148, 0.8698], ["O", 0.2723, 0.2051, 0.3399], ["La", 0.8147, 0.3637, 0.2476], ["La", 0.1377, 0.1352, 0.6448], ["La", 0.6258, 0.1802, 0.4516], ["O", 0.4263, 0.7356, 0.7716], ["La", 0.9272, 0.0473, 0.7694], ["O", 0.31, 0.4856, 0.8739], ["H", 0.1032, 0.4576, 0.219], ["H", 0.6459, 0.7872, 0.2417], ["H", 0.8946, 0.6242, 0.2065], ["H", 0.0446, 0.543, 0.2049], ["H", 0.8918, 0.0925, 0.8876], ["H", 0.7732, 0.0592, 0.8529], ["H", 0.2999, 0.4584, 0.9081], ["H", 0.3829, 0.247, 0.9275]]}, "structure_after_r2scan": {"lattice_angstrom": [[12.271, 0.0, 0.0], [-6.135, 10.627, 0.0], [0.0, 0.0, 26.979]], "sites_fractional": [["Mo", 0.2325, 0.7514, 0.0542], ["Te", 0.9135, 0.4295, 0.99], ["Te", 0.9134, 0.427, 0.1155], ["Mo", 0.4085, 0.1109, 0.0522], ["Te", 0.0798, 0.7641, 0.986], ["Te", 0.0776, 0.76, 0.1244], ["Mo", 0.2325, 0.2464, 0.0535], ["Te", 0.9151, 0.9314, 0.9936], ["Te", 0.9108, 0.9296, 0.1168], ["Mo", 0.4213, 0.6117, 0.0522], ["Te", 0.0786, 0.2601, 0.9841], ["Te", 0.0803, 0.2633, 0.123], ["Mo", 0.6005, 0.9299, 0.053], ["Te", 0.2475, 0.5984, 0.9857], ["Te", 0.2508, 0.5919, 0.1182], ["Mo", 0.5921, 0.4284, 0.0526], ["Te", 0.2423, 0.0923, 0.9825], ["Te", 0.2471, 0.0968, 0.1244], ["Mo", 0.7319, 0.7518, 0.0532], ["Te", 0.4133, 0.4275, 0.9922], ["Te", 0.4147, 0.4293, 0.1147], ["Mo", 0.9122, 0.11, 0.0544], ["Te", 0.5828, 0.7647, 0.9821], ["Te", 0.5803, 0.7623, 0.1238], ["Mo", 0.7384, 0.2503, 0.0535], ["Te", 0.4147, 0.9301, 0.9918], ["Te", 0.4184, 0.9353, 0.1119], ["Mo", 0.915, 0.6061, 0.0544], ["Te", 0.5837, 0.2608, 0.9848], ["Te", 0.5803, 0.2623, 0.1214], ["Mo", 0.0929, 0.9285, 0.0564], ["Te", 0.7497, 0.5971, 0.9856], ["Te", 0.745, 0.597, 0.1201], ["Mo", 0.0881, 0.4262, 0.0525], ["Te", 0.7495, 0.098, 0.9833], ["Te", 0.7476, 0.0968, 0.1239], ["O", 0.0953, 0.4188, 0.7774], ["La", 0.3418, 0.9024, 0.3978], ["La", 0.2689, 0.6842, 0.5026], ["O", 0.6991, 0.5405, 0.3193], ["O", 0.9841, 0.8732, 0.8801], ["O", 0.6898, 0.5552, 0.7412], ["N", 0.2971, 0.2081, 0.6953], ["La", 0.0443, 0.0892, 0.3841], ["La", 0.8004, 0.7647, 0.3482], ["La", 0.4041, 0.4261, 0.6453], ["O", 0.8191, 0.6595, 0.4196], ["La", 0.7691, 0.7832, 0.8691], ["La", 0.7828, 0.4811, 0.8136], ["O", 0.1269, 0.4718, 0.5334], ["N", 0.461, 0.8193, 0.2541], ["La", 0.7835, 0.0681, 0.6542], ["N", 0.4665, 0.933, 0.4685], ["O", 0.4249, 0.4372, 0.7765], ["O", 0.4808, 0.9304, 0.8399], ["La", 0.5119, 0.9411, 0.7543], ["La", 0.1774, 0.9876, 0.2942], ["O", 0.551, 0.6692, 0.8466], ["O", 0.8441, 0.6703, 0.6406], ["O", 0.3898, 0.0496, 0.3251], ["La", 0.2035, 0.3161, 0.2901], ["La", 0.1663, 0.4425, 0.4132], ["La", 0.8582, 0.013, 0.2614], ["La", 0.2368, 0.9869, 0.7383], ["O", 0.7428, 0.2261, 0.6457], ["La", 0.686, 0.7027, 0.6033], ["O", 0.0176, 0.9614, 0.7151], ["O", 0.7098, 0.5716, 0.8719], ["La", 0.518, 0.3178, 0.7409], ["N", 0.5196, 0.508, 0.5593], ["O", 0.7733, 0.9253, 0.5956], ["O", 0.5634, 0.9575, 0.6493], ["O", 0.8332, 0.9929, 0.3491], ["La", 0.0944, 0.7777, 0.8523], ["N", 0.2944, 0.8362, 0.7054], ["La", 0.4921, 0.2899, 0.3215], ["O", 0.6447, 0.0984, 0.3792], ["La", 0.4491, 0.1058, 0.8466], ["La", 0.9046, 0.9588, 0.5262], ["N", 0.2152, 0.3111, 0.6039], ["O", 0.782, 0.8131, 0.7815], ["La", 0.1535, 0.6252, 0.7463], ["La", 0.2922, 0.3925, 0.5239], ["La", 0.7787, 0.4666, 0.3891], ["O", 0.0917, 0.1884, 0.8096], ["La", 0.5201, 0.1226, 0.6511], ["O", 0.0037, 0.2052, 0.6892], ["O", 0.1819, 0.2748, 0.4497], ["O", 0.2578, 0.544, 0.3343], ["O", 0.6098, 0.2534, 0.2666], ["O", 0.7876, 0.157, 0.2731], ["La", 0.7945, 0.4478, 0.6568], ["La", 0.0941, 0.4035, 0.6317], ["N", 0.8274, 0.0149, 0.862], ["O", 0.5495, 0.6722, 0.6683], ["La", 0.5782, 0.9463, 0.5475], ["N", 0.1132, 0.5335, 0.2321], ["O", 0.5585, 0.325, 0.8267], ["O", 0.7457, 0.0543, 0.7402], ["La", 0.0615, 0.4134, 0.8593], ["N", 0.9009, 0.4341, 0.3229], ["O", 0.3424, 0.5565, 0.4626], ["La", 0.487, 0.4485, 0.8626], ["O", 0.239, 0.0061, 0.4436], ["N", 0.8709, 0.3555, 0.8316], ["N", 0.2627, 0.51, 0.6784], ["La", 0.8617, 0.2375, 0.3588], ["O", 0.7441, 0.1272, 0.5126], ["O", 0.1388, 0.7804, 0.5131], ["La", 0.8875, 0.7398, 0.7251], ["O", 0.4851, 0.1021, 0.5688], ["O", 0.0343, 0.8825, 0.3553], ["La", 0.9595, 0.6863, 0.568], ["N", 0.0666, 0.0931, 0.2674], ["La", 0.8742, 0.2934, 0.7482], ["O", 0.3742, 0.2322, 0.5131], ["La", 0.5793, 0.3541, 0.5528], ["O", 0.6621, 0.8351, 0.4963], ["La", 0.5656, 0.6525, 0.7562], ["O", 0.0966, 0.9831, 0.5691], ["La", 0.1037, 0.6094, 0.3214], ["O", 0.3843, 0.76, 0.571], ["La", 0.6452, 0.9158, 0.4179], ["N", 0.8174, 0.4574, 0.5622], ["La", 0.6507, 0.6519, 0.474], ["N", 0.9997, 0.6846, 0.7787], ["La", 0.3912, 0.7353, 0.6558], ["N", 0.5602, 0.3146, 0.4091], ["La", 0.2151, 0.3359, 0.7481], ["O", 0.4377, 0.4345, 0.2781], ["N", 0.2284, 0.9877, 0.8282], ["O", 0.7306, 0.3533, 0.7369], ["La", 0.2914, 0.7702, 0.2156], ["O", 0.6212, 0.7249, 0.3909], ["N", 0.0692, 0.281, 0.3554], ["N", 0.8431, 0.3378, 0.437], ["O", 0.9873, 0.4765, 0.6887], ["La", 0.2797, 0.008, 0.5318], ["O", 0.1754, 0.6328, 0.8455], ["La", 0.5589, 0.0289, 0.2958], ["La", 0.8995, 0.3455, 0.5197], ["O", 0.1546, 0.7017, 0.4048], ["La", 0.3932, 0.7171, 0.8557], ["N", 0.7, 0.7631, 0.2683], ["O", 0.8407, 0.5588, 0.2201], ["O", 0.1682, 0.7936, 0.2709], ["O", 0.4816, 0.851, 0.3595], ["O", 0.5672, 0.3416, 0.6403], ["La", 0.0286, 0.8044, 0.4417], ["La", 0.6396, 0.5524, 0.2443], ["N", 0.3426, 0.2233, 0.9042], ["La", 0.34, 0.2233, 0.4302], ["N", 0.8346, 0.7445, 0.5289], ["La", 0.4687, 0.6822, 0.319], ["O", 0.9356, 0.9401, 0.4443], ["N", 0.4565, 0.0991, 0.7581], ["La", 0.1383, 0.0872, 0.8709], ["O", 0.2667, 0.1985, 0.3415], ["La", 0.8178, 0.3577, 0.2471], ["La", 0.1179, 0.11, 0.6436], ["La", 0.6193, 0.1728, 0.4533], ["O", 0.4081, 0.7178, 0.7708], ["La", 0.9123, 0.0307, 0.7696], ["O", 0.2912, 0.468, 0.8785], ["H", 0.1386, 0.4735, 0.2165], ["H", 0.6477, 0.7819, 0.2432], ["H", 0.9172, 0.638, 0.2256], ["H", 0.0575, 0.5398, 0.205], ["H", 0.8833, 0.0932, 0.8824], ["H", 0.7497, 0.0236, 0.8557], ["H", 0.2708, 0.4092, 0.9058], ["H", 0.4263, 0.2536, 0.9234]]}, "definitions": "The barrier for holes is the channel's valence edge less the insulator's, and that for electrons is the insulator's conduction edge less the channel's. By our own rule, the glass's valence edge passes over one filled level for every 20 anions, which in oxides usually puts it 0.2 to 0.7 eV under the highest, and with nitrogen can put it further. Its conduction edge passes over up to as many empty levels that are spread over fewer than ten atoms.", "notes_on_the_results": {"why_null": "Most of this design's stacks have no gap, so charge can cross their interfaces and pin the line-up. The mean barriers are left null, as are those of each stack with no gap."}, "run_times": ["r²SCAN and HSE06 on the channel in our DFT code, 2 runs (3 to 12 atoms): 17 to 235 s each on 16 vCPUs (AMD EPYC, Intel Xeon).", "melt, quench and vibrations of the glass with PET-MAD, 6 runs (92 atoms): 809 to 1,671 s each on 4 vCPUs (AMD EPYC, Intel Xeon).", "r²SCAN relaxation of the glass in our DFT code, 6 runs (92 atoms): 412 to 1,314 s each on 16 vCPUs (AMD EPYC).", "levels of the glass in our DFT code, once with HSE06 and twice with dielectric-dependent PBE0, 6 runs (92 atoms): 327 to 481 s each on 16 vCPUs (AMD EPYC).", "melt and quench of the film with PET-MAD, 16 runs (136 atoms): 1,942 to 4,006 s each on 4 vCPUs (AMD EPYC).", "relaxation of the sheet on the film with PET-MAD and D3, 16 runs (172 atoms): 446 to 1,077 s each on 4 vCPUs (AMD EPYC).", "r²SCAN+rVV10 relaxation of the stack in our DFT code, 16 runs (172 atoms): 159 to 588 s each on 16 vCPUs (AMD EPYC, Intel Xeon)."]}